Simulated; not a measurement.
{"formula": "SbAsO3", "space_group": "P2_1/c", "property": "large polarons", "method": {"name": "r²SCAN+rVV10, by Fröhlich's model and Feynman's solution of it, from the band masses, the Born charges and the vibrations at Γ, with the response to a field in r²SCAN", "program": "dft", "known_error": "In our tests on six simple semiconductors and halides, the electrons' coupling lay within 20% of the value that follows from measurements in five (listed by Devreese, arXiv:cond-mat/0004497) and was half of it in CuCl (whose measured phonon we took from memory), and holes, edges of d or f bands and compounds of Pb, Bi or Po weren't tested."}, "notes": ["Spin–orbit coupling is left out. Where an edge is made of the levels of Sb or As, other than s levels, it can change that carrier's mass severalfold, and the other values change with the mass.", "Masses are in electron masses, at the polar phonons' energy from each band edge, and α is the Fröhlich coupling. The model leaves out short-range forces, which can trap a carrier whatever its α.", "Here k is in the reciprocal vectors of the cell that is given.", "The remaining notes are on the crystal's structure and ground state.", "The gap in r²SCAN+rVV10 is typically 20 to 30% too narrow, by our tests."], "values": {"electron_frohlich_coupling": 2.09, "electron_polaron_binding_meV": 118, "electron_polaron_mass_m_e": 1.5, "hole_frohlich_coupling": 3.97, "hole_polaron_binding_meV": 235, "hole_polaron_mass_m_e": null, "mean_longitudinal_polar_phonon_meV": 54}, "structure": {"cell": {"a": 4.553, "b": 13, "c": 6.735, "beta": 127.26}, "sites": [["Sb", "4e", 0.1846, 0.1444, 0.1772], ["As", "4e", 0.2801, 0.094, 0.7442], ["O", "4e", 0.0162, 0.5935, 0.6658], ["O", "4e", 0.1369, 0.2102, 0.5687], ["O", "4e", 0.3452, 0.6396, 0.4526]], "relaxed_in": "r²SCAN+rVV10", "starting_structure": "a measured one from the Crystallography Open Database"}, "ground_state": {"method": "r²SCAN+rVV10", "program": "dft", "energy_above_hull_meV_per_atom": 0, "magnetic_order": "none"}, "notes_on_the_results": {"notes": ["ε∞ is 4.30 and ε₀ is 9.44, and 1/ε∞ − 1/ε₀, as a mean over directions, is 0.125. The longitudinal polar modes that screen most lie between 19 and 99 meV. One mean stands for them only roughly.", "Electrons, at a point near k = (0.47, 0, −0.67): the conductivity mass is 1.0, and α uses ⟨√m⟩² = 0.97. Summed over the polar modes, α is 2.09, and with a mean phonon of 55 meV the length √(ħ/2mω) is 8.5 Å. The polaron is bound by 118 meV, and its mass is 1.5.", "Holes, at a point near k = (0.34, 0, 0.19): the conductivity mass is 3.6, and α uses ⟨√m⟩² = 3.6. Summed over the polar modes, α is 3.97, and with a mean phonon of 56 meV the length √(ħ/2mω) is 4.3 Å. The polaron is bound by 235 meV, and its mass is 11. With the band's anisotropy, the coupling adds to the polaron's mass, to first order, as α = 4.83 would in a round band. By direction and band, the masses run from about 1.9 to 14 or more, so one mass stands for them only roughly. So heavy a carrier, with so short a length, may really be a small polaron, which this model doesn't describe. The band is no ellipsoid, and by a rough estimate its warping could change the polaron's mass by over a fifth. So the polaron's mass counts as no value.", "Each band within 0.12 eV of an edge is calculated out to 0.4 Å⁻¹ from it, and interpolated smoothly between the calculated directions. The conductivity mass is from the carriers' mean squared speed in those bands, by Boltzmann's weights. Their kT is set to two fifths of the phonons' energy, so that a parabolic band's current would be carried at that energy.", "For the coupling and the range of masses, a band is taken as a parabola in each direction, which understates α and the polaron's mass where it flattens further out. Where it doesn't reach the phonons' energy, the parabola is fitted where it comes nearest to that, and is rough. In the coupling, a split-off band counts by its Boltzmann factor at 300 K, or is left out if it's over 0.04 eV away and flat in some direction. A polaron's mass is the conductivity mass times the factor that Feynman's whole solution gives for the ellipsoid that best fits its band."]}, "run_times": {"this_property": ["r²SCAN+rVV10 finite-difference Γ-point phonons with their ground state (20 atoms, 30 k-points): 1.7 min on 16 vCPUs (AMD EPYC).", "r²SCAN DFPT permittivity and Born charges with their ground state (20 atoms, 30 k-points, 30-point k-mesh for the density and further k-points of its own for the field's response): 19 s on 16 vCPUs (AMD EPYC).", "r²SCAN+rVV10 single point with band energies, 2 runs (20 atoms, 30 k-points, bands at 197 k-points): 23 to 30 s each on 16 vCPUs (AMD EPYC).", "r²SCAN+rVV10 single point with band energies, 3 runs (20 atoms, 30 k-points): from 15 s (bands at 1 k-point) to 69 s (bands at 197 k-points) on 4 vCPUs, summing to 1.7 min.", "Together these used 53 vCPU-minutes."]}}